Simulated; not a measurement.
{"formula": "Sr2In3Bi2", "space_group": "C2/m", "property": "electric field gradients and quadrupole couplings", "method": {"name": "r²SCAN+rVV10", "program": "dft", "known_error": "In our tests on 74 crystals, 83 quadrupole couplings of various elements lay typically 10% from the measured ones, and within 25% four times in five, though small ones can be far off."}, "notes": ["The gradients are for atoms at rest. Vzz is the tensor's principal value of largest size. A coupling is the size of eQVzz/h, for the isotope's tabulated quadrupole moment Q (Stone, IAEA, INDC(NDS)-0833, 2021, and for Bi arXiv:2503.19488). A site's number counts its element's sites in the structure's order. The gradients are calculated with harder PAW data than usual, which can change the gradients at elements other than Bi by about a tenth.", "Spin–orbit coupling is left out, which can move the gradients at and beside In and Bi. In our tests it moved some heavy elements' by next to nothing, and Bi's in Bi₂Se₃ by over half.", "At Sr, In1 and In2, a coarser mesh of k-points may change the gradient by up to a quarter, or by 0.04 × 10²¹ V/m² where it is small."], "caution": "Some of these results are doubtful; see the notes after them.", "structure": {"cell": {"a": 11.751, "b": 5.241, "c": 7.387, "beta": 102.91}, "sites": [["Sr", "4i", 0.3641, 0, 0.24], ["In", "2a", 0, 0, 0], ["In", "4i", 0.0958, 0, 0.4067], ["Bi", "4i", 0.3379, 0, 0.7562]], "relaxed_in": "r²SCAN+rVV10", "starting_structure": "a calculated one from the Alexandria database"}, "values": {"sites": {"Sr": {"Vzz_1e21_V_per_m2": -2.11, "asymmetry": 0.63, "isotope": "87Sr", "quadrupole_coupling_size_MHz": 15.6, "highest_NQR_line_MHz": 2.51}, "In1": {"Vzz_1e21_V_per_m2": -23.6, "asymmetry": 0.21, "isotope": "115In", "quadrupole_coupling_size_MHz": 441, "highest_NQR_line_MHz": 73.2}, "In2": {"Vzz_1e21_V_per_m2": -7.62, "asymmetry": 0.42, "isotope": "115In", "quadrupole_coupling_size_MHz": 142, "highest_NQR_line_MHz": 23.4}, "Bi": {"Vzz_1e21_V_per_m2": 34.5, "asymmetry": 0.82, "Vzz_axis": "along b", "isotope": "209Bi", "quadrupole_coupling_size_MHz": 352, "highest_NQR_line_MHz": 55.4}}}, "ground_state": {"method": "r²SCAN+rVV10", "program": "dft", "energy_above_hull_meV_per_atom": 114, "magnetic_order": "none"}, "notes_on_the_results": {"notes": ["By Löwdin's projections, Bi's p orbital along the axis of Vzz holds 1.00 electrons, and the two across it 1.20 each on average. These counts move charge from anions to cations, so they compare only between sites with like neighbours, and to about 0.03 electron. In our tests an imbalance of under 0.2 electron followed the gradient poorly.", "Where the asymmetry is near 1, Vzz's sign and axis say little."]}, "run_times": {"this_property": ["r²SCAN+rVV10 single point with electric field gradients, 2 runs (7 atoms, 800 eV cutoff): 48 s (1,944 k-points) and 85 s (972 k-points) on 16 vCPUs.", "r²SCAN+rVV10 single point (7 atoms, 450 k-points): 11 s on 16 vCPUs (Intel Xeon).", "Together these used 38 vCPU-minutes."]}}